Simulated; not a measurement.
{"formula": "BaPt5Si2", "space_group": "Immm", "property": "optical response and colour of a metal", "method": {"name": "r²SCAN", "program": "dft", "known_error": "In our tests on 21 metals, its reflectance near 633 nm missed the measured one by 4 percentage points in the median, but by 19 to 28 in copper, TiN and AuAl₂, and in an earlier test by 38 in VN."}, "notes": ["The spectrum is that of independent particles, without local fields or spin–orbit coupling. The free electrons' damping isn't calculated, but taken as 0.1 eV. The transitions between bands are smeared by 0.1 eV, and their lifetimes, which would smooth peaks and dips, are left out.", "A reflectance is a flat surface's at normal incidence, and the colour is that of its mirror reflection in daylight. They and ε are means over polarisations. The film is free-standing and has that mean ε, and the sunlight is AM1.5G. The sphere is far smaller than the wavelength, and a value for a range is a mean over photon energy.", "The lowest plasmon is taken as the first energy at which ε₁ rises through zero with an ε₂ under 2, or under 5 if that zero is sharp. The strongest peak of energy loss can lie far higher. Over 8 eV ε₁ often grazes zero, so the plasmon can be many eV wide, and another zero could have counted. Its energy hasn't been tested against measurement."], "structure": {"cell": {"a": 3.968, "b": 7.071, "c": 10.131}, "sites": [["Ba", "2a", 0, 0, 0], ["Pt", "2d", 0.5, 0, 0.5], ["Pt", "8l", 0, 0.194, 0.341], ["Si", "4j", 0.5, 0, 0.2641]], "relaxed_in": "r²SCAN", "starting_structure": "a calculated one from the Open Quantum Materials Database"}, "values": {"unscreened_plasma_energy_of_free_electrons_eV": 4.01, "least_unscreened_plasma_energy_over_polarisations_eV": 2.95, "polarisation_of_plasmon_and_onset": "along b", "lowest_plasmon_eV": 14.93, "interband_onset_eV": null, "reflectance_percent": {"450 nm": 49, "550 nm": 53, "633 nm": 56, "650 nm": 56}, "permittivity_at_633_nm": {"ε1": -2.8, "ε2": 19}, "interband_ε2": {"0.5 eV": 47, "0.75 eV": 41, "1 eV": 38, "1.25 eV": 30, "1.5 eV": 26, "2 eV": 19, "3 eV": 11, "5 eV": 6.2}, "plasmonic_quality_−ε1/ε2_at_633_nm": 0.15, "colour_CIELAB": {"L*": 78, "a*": 0, "b*": 4, "C*": 4}, "sunlight_absorbed_by_an_opaque_piece_percent": 42, "daylight_through_a_10_nm_film_percent": 26, "width_of_hyperbolic_range_eV": 0.0, "absorption_of_a_small_sphere_in_water_um2_per_um3": {"400 to 700 nm": 18, "700 to 1350 nm": 5.1}, "mean_interband_ε2_from_800_to_2500_nm": 36}, "ground_state": {"method": "r²SCAN", "program": "dft", "energy_above_hull_meV_per_atom": 47, "magnetic_order": "none"}, "notes_on_the_results": {"notes": ["The free electrons' plasma energy is 4.01 eV (3.8 along a, 5.0 along b and 3.0 along c). The plasmon is given for light polarised along b, where the crystal conducts best. That polarisation's ε₁ first rises through zero at 3.67 eV, but with an ε₂ of 6.8 that is too damped to count as a plasmon. The lowest zero that is sharp, or has little loss, is the plasmon at 14.93 eV.", "For light polarised along b, the ε₂ of the transitions between bands is already over 1 at 0.3 eV, the lowest energy that is looked at, so no onset is given. A clear window, in which it stays under 1 just above the plasmon, is looked for only where the plasmon lies under 5 eV.", "The absorption of a small sphere of it in water has no strong, clear peak between 0.5 and 5 eV, but rises to 60 μm² per μm³ by 5 eV. The sphere's plasmon needs ε₁ near −3.5 and a small ε₂.", "From 3.67 eV to 5.07 eV, ε₁ is negative for one polarisation and positive for another, and that is the widest of several such stretches. But to count as hyperbolic it has to be larger in size than ε₂ in both, and no such range is 0.05 eV wide. Within that stretch it comes nearest at 3.81 eV, where ε is −1.3 + 9.0i along a, 1.1 + 6.9i along b and −1.0 + 6.3i along c."]}, "run_times": {"this_property": ["r²SCAN single point with independent-particle optics (8 atoms, 540 k-points, 73 empty bands, k·p interpolation between the k-points): 68 min on 4 vCPUs (AMD EPYC)."]}}